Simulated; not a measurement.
{"material": "amorphous Ge₃₇S₅₀Se₁₃", "family": "selector and phase-change alloys", "design": {"base": "S", "second": "Ge", "second_percent": 37, "third": "Se", "third_percent": 13, "fourth": null, "fourth_percent": 0}, "nominal_atomic_percent": {"Ge": 37.0, "S": 50.0, "Se": 13.0}, "method": "One cell of this glass, which learned potentials quenched from the melt and DFT then relaxed. One cell's values scatter about the glass's. The melts were cooled under a load, which was chosen to bring six trial glasses near their measured densities. So fast a quench leaves more disorder than a real glass has, and the composition may really crystallise or unmix. VASP then calculated the cells in r²SCAN+rVV10 at one k-point, without spin. A cell counts as relaxed if no force is over 0.15 eV/Å. A learned potential proposes how the ions follow a strain or a field, and directions in which it slides are pinned. That can leave one cell's modulus a fifth too high. The moduli are Voigt's averages, an upper bound. Neighbours are counted within 0.4 Å of the sum of their covalent radii but not across four-membered rings, and their means are over the atoms. The mean bond length averages each kind of bond's median. The formation energy is from the elements' crystals and molecules, whose runs had their own cutoff and k-meshes, with no correction. The electrons' responses are plain r²SCAN's. The spectrum is of independent electrons on a finer mesh, with the empty bands raised by HSE06's shift. Tauc's line is fitted where α is 100,000 to 400,000 per cm. The index is at 1550 nm, from that spectrum alone. The index leaves out the defects' absorption, below the Tauc gap or under 0.25 eV in r²SCAN. A nearly gapless cell's index can be a fifth from the others'.", "check_against_measurements": {"summary": "Against measurements on chalcogenide films and glasses, this method's mean error, and its root-mean-square error in a change, were: density 3% low and 4% (32 cases, and 1 with no value); Young's modulus 14% low and 20% (32 cases); index 7% high and 11% (18 cases); dielectric constant κ 4% high and 24% (8 cases, and 2 with no value); Tauc gap 22% low and 29% (27 cases). Over amorphous materials of all sorts, they were 1% high and 2% for 50 bond lengths, and 1% high and 13% for 53 coordination numbers. Between like materials the Tauc gap did no better than predicting no change. There were too few cases to judge dielectric constant κ. No formation energy or thermal conductivity was compared.", "properties": {"density": {"bar": "met", "least_change_taken_as_resolved": "10%"}, "Young's modulus": {"bar": "missed, with an error in a change of 20%, against a bar of 13% and 44% for predicting no change", "least_change_taken_as_resolved": "22%"}, "refractive index": {"bar": "missed, with an error in a change of 11%, against a bar of 3.5% and 22% for predicting no change", "least_change_taken_as_resolved": "13%"}, "mean bond length": {"bar": "missed, with an error in a change of 2.7% among films, against a bar of 2% and 22% for predicting no change", "least_change_taken_as_resolved": "4%"}, "mean coordination number": {"bar": "missed, with an error in a change of 13% (15% among films), against a bar of 10% and 69% for predicting no change", "least_change_taken_as_resolved": "17%"}}, "failed": {"Tauc gap, between like materials": "an error in a change of 29%, against a bar of 9% and 24% for predicting no change"}}, "atoms_in_the_cell": {"Ge": 37, "S": 50, "Se": 13}, "density_g_per_cm3": 3.357, "youngs_modulus_gpa": 23.9, "mean_coordination": 2.7, "mean_bond_length_angstrom": 2.276, "formation_energy_ev_per_atom": -0.258, "bulk_modulus_gpa": 17.976, "shear_modulus_gpa": 9.348, "failures": [], "structure_from_the_learned_potential": {"cubic_cell_side_angstrom": 13.769, "positions_angstrom": {"Ge": [[2.725, 2.737, 0.425], [12.338, 11.264, 1.748], [9.706, 0.396, 8.938], [5.514, 6.509, 11.089], [10.576, 4.358, 9.82], [6.887, 8.388, 1.18], [8.183, 2.178, 7.735], [9.42, 8.029, 7.839], [4.164, 7.909, 5.154], [7.24, 9.456, 5.335], [3.107, 0.584, 10.07], [8.097, 3.284, 1.913], [9.867, 8.392, 2.985], [11.524, 7.096, 10.436], [2.136, 4.687, 5.488], [11.905, 12.073, 7.145], [4.554, 11.173, 3.868], [13.396, 0.578, 0.503], [12.565, 4.156, 12.89], [0.16, 2.565, 9.205], [13.68, 8.337, 2.56], [1.344, 12.527, 8.328], [5.883, 4.446, 0.205], [5.648, 1.905, 10.665], [12.806, 3.033, 5.647], [0.782, 6.04, 0.34], [6.602, 9.815, 11.737], [13.293, 9.751, 9.143], [9.983, 0.127, 1.149], [7.476, 13.127, 12.076], [11.294, 8.71, 6.366], [3.536, 6.361, 8.119], [8.387, 4.504, 8.674], [4.701, 11.788, 0.211], [2.473, 13.519, 2.26], [4.317, 3.034, 7.556], [10.005, 2.892, 4.705]], "S": [[0.274, 1.886, 7.016], [10.792, 0.16, 6.908], [2.998, 2.864, 9.324], [11.02, 7.33, 4.599], [8.137, 9.129, 13.136], [1.251, 8.176, 0.615], [6.335, 8.299, 10.096], [3.306, 9.35, 3.683], [3.835, 1.442, 1.849], [5.988, 1.565, 8.106], [1.094, 1.729, 12.972], [3.813, 8.415, 7.288], [0.677, 5.27, 12.051], [7.877, 1.348, 11.23], [6.323, 7.532, 4.714], [4.557, 10.021, 12.631], [5.522, 13.629, 13.033], [10.929, 4.039, 6.383], [7.221, 11.569, 10.487], [1.537, 10.603, 9.463], [10.664, 5.52, 11.824], [8.313, 6.168, 7.218], [5.85, 11.166, 5.656], [4.367, 3.334, 12.7], [1.594, 5.488, 7.485], [3.394, 13.215, 8.036], [11.798, 1.688, 4.176], [12.065, 5.698, 8.792], [8.017, 3.932, 13.556], [12.557, 5.454, 1.083], [3.144, 6.202, 4.185], [2.544, 11.945, 0.68], [8.7, 6.988, 1.789], [7.958, 9.671, 7.431], [0.25, 12.202, 6.444], [0.409, 0.505, 2.577], [0.639, 0.257, 9.915], [11.676, 11.28, 9.214], [8.162, 1.036, 2.105], [9.692, 8.286, 10.017], [0.213, 4.478, 4.414], [9.694, 4.31, 3.026], [11.443, 1.693, 0.472], [8.568, 10.096, 3.626], [13.336, 8.486, 7.269], [10.963, 10.761, 5.617], [5.456, 6.594, 13.373], [10.846, 12.597, 2.762], [5.207, 5.091, 7.38], [0.217, 10.675, 3.034]], "Se": [[9.319, 12.312, 13.292], [3.255, 6.403, 10.458], [3.153, 12.972, 4.44], [13.233, 8.5, 11.161], [6.077, 11.609, 2.106], [11.393, 9.103, 1.208], [7.929, 2.019, 5.366], [6.842, 4.521, 10.592], [2.399, 4.719, 1.595], [5.923, 4.093, 2.528], [3.41, 2.655, 5.424], [12.997, 12.181, 13.396], [11.334, 2.143, 10.061]]}}, "structure_relaxed_by_dft": {"cubic_cell_side_angstrom": 13.803, "positions_angstrom": {"Ge": [[2.713, 2.729, 0.462], [12.348, 11.328, 1.778], [9.718, 0.404, 8.96], [5.527, 6.533, 11.135], [10.636, 4.366, 9.835], [6.919, 8.443, 1.184], [8.225, 2.194, 7.737], [9.478, 8.01, 7.813], [4.196, 7.887, 5.148], [7.255, 9.447, 5.323], [3.139, 0.602, 10.128], [8.104, 3.312, 1.915], [9.886, 8.409, 2.99], [11.548, 7.131, 10.46], [2.168, 4.67, 5.505], [11.914, 12.095, 7.153], [4.554, 11.162, 3.856], [13.423, 0.599, 0.51], [12.585, 4.175, 12.934], [0.201, 2.611, 9.215], [13.693, 8.396, 2.564], [1.337, 12.585, 8.372], [5.842, 4.458, 0.223], [5.757, 2.039, 10.713], [12.857, 3.028, 5.657], [0.78, 6.058, 0.348], [6.629, 9.845, 11.77], [13.318, 9.776, 9.177], [10.002, 0.136, 1.156], [7.471, 13.174, 12.123], [11.345, 8.721, 6.363], [3.556, 6.358, 8.141], [8.459, 4.516, 8.682], [4.713, 11.853, 0.222], [2.46, 13.535, 2.273], [4.356, 3.047, 7.607], [10.039, 2.914, 4.702]], "S": [[0.282, 1.869, 7.029], [10.748, 0.123, 6.905], [3.011, 2.899, 9.357], [11.024, 7.321, 4.598], [8.171, 9.097, 13.142], [1.272, 8.189, 0.643], [6.283, 8.352, 10.118], [3.358, 9.301, 3.624], [3.83, 1.434, 1.896], [6.031, 1.573, 8.143], [1.121, 1.706, 13.003], [3.828, 8.41, 7.284], [0.688, 5.27, 12.092], [7.948, 1.359, 11.313], [6.361, 7.506, 4.703], [4.599, 10.054, 12.705], [5.516, 13.702, 13.065], [10.986, 4.077, 6.374], [7.249, 11.604, 10.528], [1.53, 10.644, 9.492], [10.679, 5.552, 11.841], [8.383, 6.14, 7.181], [5.835, 11.137, 5.663], [4.329, 3.339, 12.749], [1.603, 5.493, 7.491], [3.392, 13.264, 8.058], [11.83, 1.7, 4.176], [12.106, 5.749, 8.807], [7.993, 3.99, 13.595], [12.587, 5.475, 1.097], [3.169, 6.177, 4.175], [2.544, 11.97, 0.677], [8.724, 7.004, 1.79], [7.991, 9.645, 7.413], [0.238, 12.228, 6.484], [0.397, 0.519, 2.596], [0.637, 0.273, 9.959], [11.679, 11.289, 9.222], [8.167, 1.063, 2.094], [9.693, 8.29, 10.001], [0.26, 4.435, 4.399], [9.748, 4.313, 2.995], [11.454, 1.708, 0.448], [8.576, 10.116, 3.61], [13.385, 8.507, 7.301], [11.003, 10.769, 5.602], [5.407, 6.613, 13.415], [10.842, 12.64, 2.791], [5.247, 5.108, 7.409], [0.213, 10.738, 3.039]], "Se": [[9.268, 12.319, 13.382], [3.268, 6.39, 10.485], [3.114, 12.921, 4.451], [13.25, 8.539, 11.213], [6.082, 11.698, 2.127], [11.425, 9.153, 1.22], [7.949, 2.058, 5.365], [6.929, 4.58, 10.636], [2.389, 4.729, 1.611], [5.921, 4.104, 2.55], [3.452, 2.651, 5.476], [12.995, 12.235, 13.444], [11.376, 2.154, 10.089]]}}, "run_times": ["melt and quench on a learned NEP in LAMMPS, and an anneal on PET-MAD-S 1.6, 6 runs (100 atoms): 1,363 to 1,532 s each on 4 vCPUs (AMD EPYC).", "r²SCAN+rVV10 relaxation in VASP, 6 runs (100 atoms): 453 to 2,071 s each on 16 vCPUs (AMD EPYC).", "r²SCAN response to a field in VASP, 4 runs (100 atoms): 1,258 to 2,310 s each on 16 vCPUs (AMD EPYC, Intel Xeon).", "r²SCAN+rVV10 force constants in VASP, 4 runs (100 atoms): 515 to 964 s each on 16 vCPUs (AMD EPYC).", "r²SCAN+rVV10 elastic constants in VASP, 6 runs (100 atoms): 658 to 1,101 s each on 16 vCPUs (AMD EPYC, Intel Xeon).", "HSE06 levels in VASP, 4 runs (100 atoms): 191 to 275 s each on 16 vCPUs (AMD EPYC).", "r²SCAN optical spectrum in VASP, 4 runs (100 atoms): 461 to 947 s each on 16 vCPUs (AMD EPYC)."]}